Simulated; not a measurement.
{"formula": "FeRh4Zn3", "space_group": "Pmmm", "property": "band gap", "method": {"name": "HSE06, without phonons or spin–orbit coupling", "program": "dft", "known_error": "In our tests HSE06 closed several narrow gaps, of up to 0.3 eV, and an optical one of 0.75 eV. A zero can also be false where the real crystal has a lower symmetry."}, "notes": ["The remaining notes are on the crystal's structure and ground state.", "r²SCAN puts the magnetic metals Cr, Fe and Co too low in energy beside many of their compounds, so one that has been made can seem unstable, most of all where that element is among its competing phases.", "r²SCAN can give a metal moments that are too large, or that the real one lacks, and can choose the wrong order."], "structure": {"cell": {"a": 3, "b": 4.219, "c": 8.419}, "sites": [["Fe", "1a", 0, 0, 0], ["Rh", "1f", 0.5, 0.5, 0], ["Rh", "1h", 0.5, 0.5, 0.5], ["Rh", "2s", 0.5, 0, 0.2453], ["Zn", "1c", 0, 0, 0.5], ["Zn", "2r", 0, 0.5, 0.2507]], "relaxed_in": "r²SCAN", "starting_structure": "a calculated one from the Alexandria database"}, "values": {"band_gap_eV": 0.0}, "ground_state": {"method": "r²SCAN", "program": "dft", "energy_above_hull_meV_per_atom": 13, "band_gap_eV": 0.0, "magnetic_order": "antiferromagnetic"}, "run_times": {"this_property": ["HSE06 single point with band energies (16 atoms, 70 k-points, bands at 14 k-points, spin-polarised): 74 s on 16 vCPUs (AMD EPYC).", "HSE06 single point (16 atoms, 70 k-points, spin-polarised): 44 s on 16 vCPUs (AMD EPYC).", "Together these used 31 vCPU-minutes."]}}